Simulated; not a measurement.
{"formula": "Fe7Al4Ge6", "space_group": "Im-3m", "property": "orbital make-up of the electronic states", "method": {"name": "r²SCAN, with Löwdin's projections of the states", "program": "our DFT code", "known_error": "In our tests on 61 crystals, our DFT code and VASP agreed within 0.05 eV on a centre and 1 point on a share nine times in ten, but another choice of orbitals often changes a share by 10 to 60% of itself, and typically moves a centre by 0.1 eV, or by 0.3 for an early metal's d and 0.7 for a metal's p."}, "notes": ["Our DFT code projects the states on free atoms' orbitals, made orthogonal by Löwdin's method, and our own script averages over energy, so counts and shares are approximate.", "A shell's centre is the mean energy of the middle 80% of its filled states, over all its element's atoms, and its marks are the means around their 10% and 90% points. Its count includes its share of the bonds, so a formally empty shell has one too.", "Energies are from the Fermi level, and states are counted down to −12 eV, or −17 for Al 3p, Ge 4s and Ge 4p. A shell may have gaps between its marks, so its centre is a mean and needn't be a level. Weight in a distant band can pull a mark far out, and the centre too.", "Densities of states are of both spins, and are converged to about 5%, except beside narrow peaks and in dips. Those at the Fermi level are averaged over about 0.1 eV, so beside a steep edge they take in its tail.", "The rest of the states lies in shells that aren't named, such as most elements' outer s, or in no orbital, as between the atoms. Most metals' empty p shells aren't projected on, so their neighbours' counts and shares take in part of that weight.", "The remaining notes are on the crystal's structure and ground state.", "r²SCAN puts the magnetic metals Cr, Fe and Co too low in energy beside many of their compounds, so one that has been made can seem unstable, most of all where that element is among its competing phases.", "r²SCAN can give a metal moments that are too large, or that the real one lacks, and can choose the wrong order."], "structure": {"cell": {"a": 7.698}, "sites": [["Fe", "2a", 0, 0, 0], ["Fe", "12d", 0.25, 0, 0.5], ["Al", "8c", 0.25, 0.25, 0.25], ["Ge", "12e", 0.3031, 0, 0]], "relaxed_in": "r²SCAN", "starting_structure": "a calculated one from the Alexandria database"}, "values": {"filled_shells": {"Fe 3d": {"electrons_per_atom": 6.9, "centre_eV": -2.43, "lower_mark_eV": -4.6, "upper_mark_eV": -0.8}, "Al 3p": {"electrons_per_atom": 2.1, "centre_eV": -5.09, "lower_mark_eV": -11.0, "upper_mark_eV": -1.4}, "Ge 4s": {"electrons_per_atom": 1.4, "centre_eV": -9.27, "lower_mark_eV": -12.0, "upper_mark_eV": -3.4}, "Ge 4p": {"electrons_per_atom": 2.9, "centre_eV": -4.34, "lower_mark_eV": -8.2, "upper_mark_eV": -1.4}}, "states_at_the_fermi_level_per_eV_per_atom": 0.33, "mean_states_per_eV_per_atom_in_ranges_from_the_fermi_level": {"−1.5 to 0 eV": 0.58, "−0.3 to 0 eV": 0.31, "0 to 0.3 eV": 0.42, "0 to 1.5 eV": 0.61}, "shares_at_the_fermi_level_percent": {"Fe 3d": 83, "Ge 4p": 7, "Al 3p": 4, "Ge 4s": 1, "the rest": 5}, "states_at_the_fermi_level_per_eV_per_atom_of_its_element": {"Fe 3d": 0.66, "Al 3p": 0.052, "Ge 4s": 0.013, "Ge 4p": 0.069}}, "ground_state": {"method": "r²SCAN", "program": "our DFT code", "energy_above_hull_meV_per_atom": 149, "magnetic_order": "ferrimagnetic"}, "notes_on_the_results": {"notes": ["Within 1.5 eV of the Fermi level the density of states, per eV and atom and averaged over about 0.1 eV, is highest (1.03) at the lower end of that range. Within 1.5 eV of the Fermi level it is lowest (0.30) at −0.10 eV."]}, "run_times": {"this_property": ["Our DFT code, r²SCAN single point with density of states (17 atoms, 7×7×7 k-mesh, 12×12×12 k-mesh for the density of states, spin-polarised): 40 s on 16 vCPUs (AMD EPYC)."]}}